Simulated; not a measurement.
{"material": "amorphous HfTiO₄ on 4H-SiC", "family": "amorphous insulators on GaN and silicon carbide", "design": {"channel": "4H-SiC", "host": "Hf", "guest": "Ti", "share": 0.5, "nitrogen": 0}, "what": "one periodic stack of amorphous HfTiO₄ and 4H-SiC(0001), with two interfaces", "formula": "Hf16Ti16C120H24O76Si120", "method": "Quenched from the melt with the learned potential PET-MAD, and partly relaxed in r²SCAN with the channel's inner planes held. The barriers use this stack's line-up, HSE06 edges for the channel, and dielectric-dependent PBE0 edges for the vibrating glass. The channel is two mirrored halves, whose backs are capped with hydrogen and face each other across a gap.", "check_against_measurements": {"summary": "Barriers for holes were compared with 18 photoemission values from three groups, mostly of simple oxides on GaN. A change of insulator within one group's values was 0.63 eV off, against 1.03 eV for predicting no change, but among the metal oxides alone it was hardly better than predicting no change. Barriers for electrons failed the same check (1.6 eV off, no better than no change), and oxynitrides, the interface's own dipole and the other properties are unchecked.", "properties": {"barrier for holes": {"bar": "missed, with an error in a change of 0.63 eV, where 0.5 was allowed and predicting no change gives 1.03", "least_change_taken_as_resolved": "0.65 eV"}}, "failed": {"barrier for electrons": "an error in a change of 1.63 eV, against a bar of 0.50 and 1.60 for predicting no change"}}, "known_limit": "Against 12 measured cases on GaN and SiC, ten of this method's conduction edges were within about 0.8 eV, as often high as low. MgO's was about 3 eV too low, and that of an oxide of Al and Ti 1.5 eV too high. So a change in the barrier for electrons between insulators was no better than predicting none.", "caveats": ["By our own rule, a cell is partly crystallised if its cations' strongest Bragg peak is over half a perfect crystal's. Glassy ones have 0.15 to 0.4 of it, and some lie between.", "The hybrid's gaps of these glasses can miss those of real films by about 2 eV either way. Silica's is 9.9 eV against a measured 8.9 (Afanas'ev and Stesmans, 2000), and MgO's barriers on GaN are 2.3 eV for holes and 0.1 for electrons, against a measured 1.2 and 2.8 (Supardan and colleagues, 2019)."], "against_photoemission": "This very pair wasn't compared. In the check's Al₂Hf₂O₇ on 4H-SiC, the insulator's conduction edge over the channel's valence edge is 0.24 eV below one group's measured value, and the barrier for holes is 1.01 eV above one group's measured value. In the check's HfO₂ on 4H-SiC, the insulator's conduction edge over the channel's valence edge is 0.23 eV above one group's measured value, and the barrier for holes is 0.57 eV above one group's measured value. This design may miss by another amount.", "quench_ps": 13.8, "partly_crystallised": false, "strongest_bragg_peak_of_the_cations": 0.353, "barriers_ev": {"electrons": -0.098, "holes": 2.091}, "r2scan_gap_at_one_k_point_ev": 1.853, "largest_force_left_ev_angstrom": 0.083, "structure_from_learned_potential": {"lattice_angstrom": [[9.228, 5.328, 0.0], [-9.228, 5.328, 0.0], [0.0, 0.0, 43.28]], "sites_fractional": [["Si", 0.9963, 0.4968, 0.6344], ["Si", 0.1663, 0.8356, 0.6331], ["Si", 0.9983, 0.9994, 0.6325], ["Si", 0.1682, 0.3303, 0.6337], ["Si", 0.334, 0.6633, 0.6331], ["Si", 0.3341, 0.1661, 0.6336], ["Si", 0.5014, 0.498, 0.6336], ["Si", 0.6671, 0.8365, 0.6334], ["Si", 0.4986, 0.9971, 0.6335], ["Si", 0.6683, 0.3338, 0.6347], ["Si", 0.8316, 0.6649, 0.6331], ["Si", 0.8341, 0.1665, 0.6322], ["C", 0.1656, 0.6656, 0.6203], ["C", 0.3342, 0.0002, 0.6187], ["C", 0.167, 0.164, 0.6186], ["C", 0.3341, 0.4974, 0.6189], ["C", 0.4996, 0.8324, 0.6184], ["C", 0.501, 0.3317, 0.6192], ["C", 0.6663, 0.6678, 0.6194], ["C", 0.8331, 0.9997, 0.6179], ["C", 0.6656, 0.166, 0.6194], ["C", 0.8323, 0.4994, 0.6187], ["C", 0.9983, 0.8322, 0.6185], ["C", 0.0023, 0.3338, 0.619], ["Si", 0.1662, 0.6663, 0.5757], ["Si", 0.3336, 0.0002, 0.5751], ["Si", 0.1668, 0.1662, 0.5751], ["Si", 0.3334, 0.4994, 0.5753], ["Si", 0.5001, 0.8333, 0.5751], ["Si", 0.5002, 0.3329, 0.5754], ["Si", 0.6665, 0.667, 0.5754], ["Si", 0.8332, 0.9997, 0.5747], ["Si", 0.6661, 0.1667, 0.5755], ["Si", 0.833, 0.4998, 0.5753], ["Si", 0.9994, 0.8329, 0.575], ["Si", 0.0006, 0.3337, 0.5753], ["C", 0.1667, 0.5, 0.5606], ["C", 0.3333, 0.8333, 0.5606], ["C", 0.1667, 1.0, 0.5606], ["C", 0.3333, 0.3333, 0.5606], ["C", 0.5, 0.6667, 0.5606], ["C", 0.5, 0.1667, 0.5606], ["C", 0.6667, 0.5, 0.5606], ["C", 0.8333, 0.8333, 0.5606], ["C", 0.6667, 1.0, 0.5606], ["C", 0.8333, 0.3333, 0.5606], ["C", 0.0, 0.6667, 0.5606], ["C", 0.0, 0.1667, 0.5606], ["Si", 0.1667, 0.5, 0.5168], ["Si", 0.3333, 0.8333, 0.5168], ["Si", 0.1667, 1.0, 0.5168], ["Si", 0.3333, 0.3333, 0.5168], ["Si", 0.5, 0.6667, 0.5168], ["Si", 0.5, 0.1667, 0.5168], ["Si", 0.6667, 0.5, 0.5168], ["Si", 0.8333, 0.8333, 0.5168], ["Si", 0.6667, 1.0, 0.5168], ["Si", 0.8333, 0.3333, 0.5168], ["Si", 0.0, 0.6667, 0.5168], ["Si", 0.0, 0.1667, 0.5168], ["C", 0.1667, 0.6667, 0.5023], ["C", 0.3333, 0.0, 0.5023], ["C", 0.1667, 0.1667, 0.5023], ["C", 0.3333, 0.5, 0.5023], ["C", 0.5, 0.8333, 0.5023], ["C", 0.5, 0.3333, 0.5023], ["C", 0.6667, 0.6667, 0.5023], ["C", 0.8333, 0.0, 0.5023], ["C", 0.6667, 0.1667, 0.5023], ["C", 0.8333, 0.5, 0.5023], ["C", 0.0, 0.8333, 0.5023], ["C", 0.0, 0.3333, 0.5023], ["Si", 0.1667, 0.6667, 0.4586], ["Si", 0.3333, 0.0, 0.4586], ["Si", 0.1667, 0.1667, 0.4586], ["Si", 0.3333, 0.5, 0.4586], ["Si", 0.5, 0.8333, 0.4586], ["Si", 0.5, 0.3333, 0.4586], ["Si", 0.6667, 0.6667, 0.4586], ["Si", 0.8333, 0.0, 0.4586], ["Si", 0.6667, 0.1667, 0.4586], ["Si", 0.8333, 0.5, 0.4586], ["Si", 0.0, 0.8333, 0.4586], ["Si", 0.0, 0.3333, 0.4586], ["C", 1.0, 0.5, 0.4442], ["C", 0.1667, 0.8333, 0.4442], ["C", 0.0, 0.0, 0.4442], ["C", 0.1667, 0.3333, 0.4442], ["C", 0.3333, 0.6667, 0.4442], ["C", 0.3333, 0.1667, 0.4442], ["C", 0.5, 0.5, 0.4442], ["C", 0.6667, 0.8333, 0.4442], ["C", 0.5, 1.0, 0.4442], ["C", 0.6667, 0.3333, 0.4442], ["C", 0.8333, 0.6667, 0.4442], ["C", 0.8333, 0.1667, 0.4442], ["Si", 1.0, 0.5, 0.4005], ["Si", 0.1667, 0.8333, 0.4005], ["Si", 0.0, 0.0, 0.4005], ["Si", 0.1667, 0.3333, 0.4005], ["Si", 0.3333, 0.6667, 0.4005], ["Si", 0.3333, 0.1667, 0.4005], ["Si", 0.5, 0.5, 0.4005], ["Si", 0.6667, 0.8333, 0.4005], ["Si", 0.5, 1.0, 0.4005], ["Si", 0.6667, 0.3333, 0.4005], ["Si", 0.8333, 0.6667, 0.4005], ["Si", 0.8333, 0.1667, 0.4005], ["C", 0.1667, 0.6667, 0.3859], ["C", 0.3333, 0.0, 0.3859], ["C", 0.1667, 0.1667, 0.3859], ["C", 0.3333, 0.5, 0.3859], ["C", 0.5, 0.8333, 0.3859], ["C", 0.5, 0.3333, 0.3859], ["C", 0.6667, 0.6667, 0.3859], ["C", 0.8333, 0.0, 0.3859], ["C", 0.6667, 0.1667, 0.3859], ["C", 0.8333, 0.5, 0.3859], ["C", 0.0, 0.8333, 0.3859], ["C", 0.0, 0.3333, 0.3859], ["H", 0.1667, 0.6667, 0.3612], ["H", 0.3333, 0.0, 0.3612], ["H", 0.1667, 0.1667, 0.3612], ["H", 0.3333, 0.5, 0.3612], ["H", 0.5, 0.8333, 0.3612], ["H", 0.5, 0.3333, 0.3612], ["H", 0.6667, 0.6667, 0.3612], ["H", 0.8333, 0.0, 0.3612], ["H", 0.6667, 0.1667, 0.3612], ["H", 0.8333, 0.5, 0.3612], ["H", 0.0, 0.8333, 0.3612], ["H", 0.0, 0.3333, 0.3612], ["Si", 0.9965, 0.5053, 0.0003], ["Si", 0.1707, 0.8408, 0.9992], ["Si", 0.999, 0.006, 0.9988], ["Si", 0.1676, 0.3381, 0.9998], ["Si", 0.3309, 0.6677, 0.0004], ["Si", 0.3343, 0.1703, 0.9999], ["Si", 0.4977, 0.5071, 0.9997], ["Si", 0.6694, 0.8429, 0.0006], ["Si", 0.4976, 0.004, 0.9991], ["Si", 0.6678, 0.3395, 0.9996], ["Si", 0.8298, 0.6705, 0.9996], ["Si", 0.8326, 0.1712, 0.9992], ["C", 0.1652, 0.6708, 0.0143], ["C", 0.3335, 0.0044, 0.015], ["C", 0.1672, 0.1705, 0.0138], ["C", 0.3324, 0.5033, 0.0153], ["C", 0.4986, 0.837, 0.0136], ["C", 0.5003, 0.3393, 0.0133], ["C", 0.6656, 0.6722, 0.0143], ["C", 0.8345, 0.0063, 0.0152], ["C", 0.6652, 0.1708, 0.0135], ["C", 0.8319, 0.5051, 0.0149], ["C", 0.0001, 0.8372, 0.0127], ["C", 0.9996, 0.3387, 0.0135], ["Si", 0.1663, 0.6673, 0.0581], ["Si", 0.3333, 0.0006, 0.0582], ["Si", 0.1666, 0.1671, 0.0578], ["Si", 0.3332, 0.5005, 0.0584], ["Si", 0.4998, 0.8341, 0.0578], ["Si", 0.5001, 0.3343, 0.0577], ["Si", 0.6665, 0.6676, 0.0581], ["Si", 0.8337, 0.0012, 0.0582], ["Si", 0.6662, 0.1672, 0.0577], ["Si", 0.8331, 0.5008, 0.0583], ["Si", 0.0001, 0.834, 0.0574], ["Si", 0.0, 0.3342, 0.0578], ["C", 0.1667, 0.5, 0.0726], ["C", 0.3333, 0.8333, 0.0726], ["C", 0.1667, 1.0, 0.0726], ["C", 0.3333, 0.3333, 0.0726], ["C", 0.5, 0.6667, 0.0726], ["C", 0.5, 0.1667, 0.0726], ["C", 0.6667, 0.5, 0.0726], ["C", 0.8333, 0.8333, 0.0726], ["C", 0.6667, 1.0, 0.0726], ["C", 0.8333, 0.3333, 0.0726], ["C", 0.0, 0.6667, 0.0726], ["C", 0.0, 0.1667, 0.0726], ["Si", 0.1667, 0.5, 0.1164], ["Si", 0.3333, 0.8333, 0.1164], ["Si", 0.1667, 1.0, 0.1164], ["Si", 0.3333, 0.3333, 0.1164], ["Si", 0.5, 0.6667, 0.1164], ["Si", 0.5, 0.1667, 0.1164], ["Si", 0.6667, 0.5, 0.1164], ["Si", 0.8333, 0.8333, 0.1164], ["Si", 0.6667, 1.0, 0.1164], ["Si", 0.8333, 0.3333, 0.1164], ["Si", 0.0, 0.6667, 0.1164], ["Si", 0.0, 0.1667, 0.1164], ["C", 0.1667, 0.6667, 0.1309], ["C", 0.3333, 0.0, 0.1309], ["C", 0.1667, 0.1667, 0.1309], ["C", 0.3333, 0.5, 0.1309], ["C", 0.5, 0.8333, 0.1309], ["C", 0.5, 0.3333, 0.1309], ["C", 0.6667, 0.6667, 0.1309], ["C", 0.8333, 0.0, 0.1309], ["C", 0.6667, 0.1667, 0.1309], ["C", 0.8333, 0.5, 0.1309], ["C", 0.0, 0.8333, 0.1309], ["C", 0.0, 0.3333, 0.1309], ["Si", 0.1667, 0.6667, 0.1745], ["Si", 0.3333, 0.0, 0.1745], ["Si", 0.1667, 0.1667, 0.1745], ["Si", 0.3333, 0.5, 0.1745], ["Si", 0.5, 0.8333, 0.1745], ["Si", 0.5, 0.3333, 0.1745], ["Si", 0.6667, 0.6667, 0.1745], ["Si", 0.8333, 0.0, 0.1745], ["Si", 0.6667, 0.1667, 0.1745], ["Si", 0.8333, 0.5, 0.1745], ["Si", 0.0, 0.8333, 0.1745], ["Si", 0.0, 0.3333, 0.1745], ["C", 1.0, 0.5, 0.1889], ["C", 0.1667, 0.8333, 0.1889], ["C", 0.0, 0.0, 0.1889], ["C", 0.1667, 0.3333, 0.1889], ["C", 0.3333, 0.6667, 0.1889], ["C", 0.3333, 0.1667, 0.1889], ["C", 0.5, 0.5, 0.1889], ["C", 0.6667, 0.8333, 0.1889], ["C", 0.5, 1.0, 0.1889], ["C", 0.6667, 0.3333, 0.1889], ["C", 0.8333, 0.6667, 0.1889], ["C", 0.8333, 0.1667, 0.1889], ["Si", 1.0, 0.5, 0.2327], ["Si", 0.1667, 0.8333, 0.2327], ["Si", 0.0, 0.0, 0.2327], ["Si", 0.1667, 0.3333, 0.2327], ["Si", 0.3333, 0.6667, 0.2327], ["Si", 0.3333, 0.1667, 0.2327], ["Si", 0.5, 0.5, 0.2327], ["Si", 0.6667, 0.8333, 0.2327], ["Si", 0.5, 1.0, 0.2327], ["Si", 0.6667, 0.3333, 0.2327], ["Si", 0.8333, 0.6667, 0.2327], ["Si", 0.8333, 0.1667, 0.2327], ["C", 0.1667, 0.6667, 0.2473], ["C", 0.3333, 0.0, 0.2473], ["C", 0.1667, 0.1667, 0.2473], ["C", 0.3333, 0.5, 0.2473], ["C", 0.5, 0.8333, 0.2473], ["C", 0.5, 0.3333, 0.2473], ["C", 0.6667, 0.6667, 0.2473], ["C", 0.8333, 0.0, 0.2473], ["C", 0.6667, 0.1667, 0.2473], ["C", 0.8333, 0.5, 0.2473], ["C", 0.0, 0.8333, 0.2473], ["C", 0.0, 0.3333, 0.2473], ["H", 0.1667, 0.6667, 0.272], ["H", 0.3333, 0.0, 0.272], ["H", 0.1667, 0.1667, 0.272], ["H", 0.3333, 0.5, 0.272], ["H", 0.5, 0.8333, 0.272], ["H", 0.5, 0.3333, 0.272], ["H", 0.6667, 0.6667, 0.272], ["H", 0.8333, 0.0, 0.272], ["H", 0.6667, 0.1667, 0.272], ["H", 0.8333, 0.5, 0.272], ["H", 0.0, 0.8333, 0.272], ["H", 0.0, 0.3333, 0.272], ["O", 0.9919, 0.0136, 0.9615], ["O", 0.2187, 0.0343, 0.9034], ["Hf", 0.5191, 0.4837, 0.8215], ["O", 0.8924, 0.8722, 0.7222], ["O", 0.1958, 0.0284, 0.7216], ["O", 0.7591, 0.1195, 0.8962], ["Ti", 0.249, 0.072, 0.8171], ["O", 0.5137, 0.1595, 0.9075], ["Ti", 0.8153, 0.5038, 0.9362], ["O", 0.1378, 0.0676, 0.7866], ["O", 0.4369, 0.3536, 0.7289], ["O", 0.9602, 0.7074, 0.8525], ["O", 0.5638, 0.6372, 0.7863], ["Ti", 0.9873, 0.8168, 0.6936], ["O", 0.7011, 0.6623, 0.8448], ["O", 0.6047, 0.6212, 0.7283], ["O", 0.4825, 0.9806, 0.6717], ["O", 0.1961, 0.5263, 0.91], ["O", 0.5808, 0.1419, 0.8444], ["O", 0.8447, 0.292, 0.848], ["O", 0.3136, 0.6522, 0.9627], ["O", 0.021, 0.4786, 0.7313], ["O", 0.6882, 0.3627, 0.9615], ["Ti", 0.6469, 0.8227, 0.7681], ["Hf", 0.4739, 0.9615, 0.8215], ["O", 0.8988, 0.492, 0.8055], ["O", 0.03, 0.1496, 0.7266], ["O", 0.7001, 0.5616, 0.9084], ["O", 0.2867, 0.8129, 0.9002], ["O", 0.3287, 0.849, 0.7174], ["Ti", 0.3731, 0.0504, 0.9353], ["O", 0.6888, 0.2093, 0.7828], ["O", 0.2287, 0.3975, 0.7345], ["Hf", 0.2052, 0.1984, 0.8785], ["O", 0.3937, 0.6719, 0.7392], ["O", 0.4848, 0.0071, 0.9612], ["O", 0.6615, 0.9183, 0.729], ["O", 0.9865, 0.9928, 0.6707], ["O", 0.1615, 0.8566, 0.6706], ["Hf", 0.2299, 0.2368, 0.7069], ["O", 0.9756, 0.4815, 0.6718], ["O", 0.0025, 0.6838, 0.9107], ["O", 0.3281, 0.3552, 0.9065], ["O", 0.4721, 0.6498, 0.9097], ["Ti", 0.0251, 0.3127, 0.7462], ["O", 0.8295, 0.8986, 0.7832], ["Ti", 0.7848, 0.5644, 0.8715], ["Ti", 0.4194, 0.5125, 0.7518], ["Ti", 0.9053, 0.1674, 0.8626], ["O", 0.6675, 0.8553, 0.6715], ["O", 0.1016, 0.2767, 0.8483], ["O", 0.5598, 0.9001, 0.7886], ["O", 0.8349, 0.6692, 0.6717], ["O", 0.1825, 0.3496, 0.9622], ["O", 0.5895, 0.3796, 0.7914], ["Hf", 0.4824, 0.8068, 0.7003], ["O", 0.8083, 0.6574, 0.9614], ["O", 0.1785, 0.3164, 0.6708], ["O", 0.4908, 0.5239, 0.9617], ["O", 0.3764, 0.5241, 0.8453], ["Hf", 0.0821, 0.6818, 0.8124], ["O", 0.3417, 0.2417, 0.8392], ["O", 0.3366, 0.414, 0.7904], ["O", 0.8325, 0.1685, 0.962], ["O", 0.0133, 0.1498, 0.8985], ["O", 0.1681, 0.5947, 0.8449], ["Hf", 0.1351, 0.8491, 0.8799], ["O", 0.4945, 0.1363, 0.7263], ["Hf", 0.3482, 0.66, 0.8741], ["O", 0.6582, 0.41, 0.8488], ["O", 0.8382, 0.2177, 0.7247], ["Hf", 0.1639, 0.6707, 0.9349], ["Hf", 0.1855, 0.6785, 0.7438], ["O", 0.7365, 0.4321, 0.7267], ["Ti", 0.3154, 0.4743, 0.9338], ["O", 0.6803, 0.3449, 0.6726], ["Hf", 0.0261, 0.8912, 0.7594], ["Ti", 0.5456, 0.2243, 0.7655], ["Ti", 0.6722, 0.2181, 0.883], ["Hf", 0.8724, 0.8509, 0.8288], ["O", 0.7913, 0.8616, 0.9071], ["O", 0.9479, 0.7633, 0.7972], ["O", 0.0251, 0.2997, 0.7864], ["Ti", 0.61, 0.4812, 0.7062], ["O", 0.3358, 0.1636, 0.6721], ["O", 0.8349, 0.1628, 0.6695], ["O", 0.5146, 0.4928, 0.671], ["O", 0.0847, 0.9899, 0.8494], ["O", 0.3482, 0.6625, 0.6704], ["Hf", 0.1858, 0.4379, 0.8159], ["Ti", 0.3505, 0.022, 0.7014], ["O", 0.345, 0.1643, 0.9618], ["O", 0.1867, 0.5939, 0.7862], ["Ti", 0.7426, 0.3337, 0.8169], ["O", 0.176, 0.8174, 0.7741], ["O", 0.2519, 0.892, 0.8353], ["Ti", 0.8407, 0.3723, 0.703], ["O", 0.8286, 0.0069, 0.841], ["O", 0.0289, 0.736, 0.726], ["O", 0.9848, 0.5221, 0.9615], ["O", 0.4039, 0.086, 0.792], ["Hf", 0.8417, 0.0305, 0.7027], ["O", 0.1935, 0.8484, 0.9611], ["Hf", 0.8653, 0.043, 0.9319], ["O", 0.4801, 0.8364, 0.8527], ["O", 0.683, 0.8569, 0.9626], ["O", 0.8055, 0.4128, 0.8981], ["Hf", 0.6544, 0.6992, 0.9317]]}, "structure_after_r2scan": {"lattice_angstrom": [[9.228, 5.328, 0.0], [-9.228, 5.328, 0.0], [0.0, 0.0, 43.28]], "sites_fractional": [["Si", 0.9958, 0.4947, 0.6341], ["Si", 0.1664, 0.8337, 0.6329], ["Si", 0.998, 0.9977, 0.6326], ["Si", 0.1677, 0.3286, 0.6336], ["Si", 0.3334, 0.661, 0.6331], ["Si", 0.3337, 0.1639, 0.6333], ["Si", 0.5016, 0.4965, 0.6335], ["Si", 0.6665, 0.8344, 0.6331], ["Si", 0.4978, 0.9947, 0.6335], ["Si", 0.6674, 0.3312, 0.6341], ["Si", 0.8319, 0.6634, 0.6327], ["Si", 0.8336, 0.1651, 0.6325], ["C", 0.1653, 0.6639, 0.6204], ["C", 0.3339, 0.9985, 0.6187], ["C", 0.1666, 0.1625, 0.6187], ["C", 0.3337, 0.4956, 0.619], ["C", 0.4989, 0.8303, 0.6185], ["C", 0.5002, 0.33, 0.6191], ["C", 0.6664, 0.6665, 0.6194], ["C", 0.833, 0.9986, 0.6182], ["C", 0.6651, 0.1636, 0.6194], ["C", 0.832, 0.4977, 0.6186], ["C", 0.9985, 0.8309, 0.6185], ["C", 0.0016, 0.3319, 0.6191], ["Si", 0.1661, 0.6659, 0.5757], ["Si", 0.3336, 0.9999, 0.5751], ["Si", 0.1667, 0.1659, 0.5751], ["Si", 0.3334, 0.499, 0.5753], ["Si", 0.4999, 0.8329, 0.575], ["Si", 0.5, 0.3325, 0.5753], ["Si", 0.6665, 0.6667, 0.5753], ["Si", 0.8332, 0.9996, 0.5749], ["Si", 0.666, 0.1661, 0.5754], ["Si", 0.8329, 0.4994, 0.5752], ["Si", 0.9996, 0.8329, 0.5749], ["Si", 0.0006, 0.3333, 0.5753], ["C", 0.1667, 0.5, 0.5606], ["C", 0.3333, 0.8333, 0.5606], ["C", 0.1667, 1.0, 0.5606], ["C", 0.3333, 0.3333, 0.5606], ["C", 0.5, 0.6667, 0.5606], ["C", 0.5, 0.1667, 0.5606], ["C", 0.6667, 0.5, 0.5606], ["C", 0.8333, 0.8333, 0.5606], ["C", 0.6667, 1.0, 0.5606], ["C", 0.8333, 0.3333, 0.5606], ["C", 0.0, 0.6667, 0.5606], ["C", 0.0, 0.1667, 0.5606], ["Si", 0.1667, 0.5, 0.5168], ["Si", 0.3333, 0.8333, 0.5168], ["Si", 0.1667, 1.0, 0.5168], ["Si", 0.3333, 0.3333, 0.5168], ["Si", 0.5, 0.6667, 0.5168], ["Si", 0.5, 0.1667, 0.5168], ["Si", 0.6667, 0.5, 0.5168], ["Si", 0.8333, 0.8333, 0.5168], ["Si", 0.6667, 1.0, 0.5168], ["Si", 0.8333, 0.3333, 0.5168], ["Si", 0.0, 0.6667, 0.5168], ["Si", 0.0, 0.1667, 0.5168], ["C", 0.1667, 0.6667, 0.5023], ["C", 0.3333, 0.0, 0.5023], ["C", 0.1667, 0.1667, 0.5023], ["C", 0.3333, 0.5, 0.5023], ["C", 0.5, 0.8333, 0.5023], ["C", 0.5, 0.3333, 0.5023], ["C", 0.6667, 0.6667, 0.5023], ["C", 0.8333, 0.0, 0.5023], ["C", 0.6667, 0.1667, 0.5023], ["C", 0.8333, 0.5, 0.5023], ["C", 0.0, 0.8333, 0.5023], ["C", 0.0, 0.3333, 0.5023], ["Si", 0.1667, 0.6667, 0.4586], ["Si", 0.3333, 0.0, 0.4586], ["Si", 0.1667, 0.1667, 0.4586], ["Si", 0.3333, 0.5, 0.4586], ["Si", 0.5, 0.8333, 0.4586], ["Si", 0.5, 0.3333, 0.4586], ["Si", 0.6667, 0.6667, 0.4586], ["Si", 0.8333, 0.0, 0.4586], ["Si", 0.6667, 0.1667, 0.4586], ["Si", 0.8333, 0.5, 0.4586], ["Si", 0.0, 0.8333, 0.4586], ["Si", 0.0, 0.3333, 0.4586], ["C", 1.0, 0.5, 0.4442], ["C", 0.1667, 0.8333, 0.4442], ["C", 0.0, 0.0, 0.4442], ["C", 0.1667, 0.3333, 0.4442], ["C", 0.3333, 0.6667, 0.4442], ["C", 0.3333, 0.1667, 0.4442], ["C", 0.5, 0.5, 0.4442], ["C", 0.6667, 0.8333, 0.4442], ["C", 0.5, 1.0, 0.4442], ["C", 0.6667, 0.3333, 0.4442], ["C", 0.8333, 0.6667, 0.4442], ["C", 0.8333, 0.1667, 0.4442], ["Si", 1.0, 0.5, 0.4005], ["Si", 0.1667, 0.8333, 0.4005], ["Si", 0.0, 0.0, 0.4005], ["Si", 0.1667, 0.3333, 0.4005], ["Si", 0.3333, 0.6667, 0.4005], ["Si", 0.3333, 0.1667, 0.4005], ["Si", 0.5, 0.5, 0.4005], ["Si", 0.6667, 0.8333, 0.4005], ["Si", 0.5, 1.0, 0.4005], ["Si", 0.6667, 0.3333, 0.4005], ["Si", 0.8333, 0.6667, 0.4005], ["Si", 0.8333, 0.1667, 0.4005], ["C", 0.1667, 0.6667, 0.3859], ["C", 0.3333, 0.0, 0.3859], ["C", 0.1667, 0.1667, 0.3859], ["C", 0.3333, 0.5, 0.3859], ["C", 0.5, 0.8333, 0.3859], ["C", 0.5, 0.3333, 0.3859], ["C", 0.6667, 0.6667, 0.3859], ["C", 0.8333, 0.0, 0.3859], ["C", 0.6667, 0.1667, 0.3859], ["C", 0.8333, 0.5, 0.3859], ["C", 0.0, 0.8333, 0.3859], ["C", 0.0, 0.3333, 0.3859], ["H", 0.1667, 0.6667, 0.3612], ["H", 0.3333, 0.0, 0.3612], ["H", 0.1667, 0.1667, 0.3612], ["H", 0.3333, 0.5, 0.3612], ["H", 0.5, 0.8333, 0.3612], ["H", 0.5, 0.3333, 0.3612], ["H", 0.6667, 0.6667, 0.3612], ["H", 0.8333, 0.0, 0.3612], ["H", 0.6667, 0.1667, 0.3612], ["H", 0.8333, 0.5, 0.3612], ["H", 0.0, 0.8333, 0.3612], ["H", 0.0, 0.3333, 0.3612], ["Si", 0.997, 0.5022, 0.0007], ["Si", 0.1717, 0.8381, 0.9991], ["Si", 0.9996, 0.0033, 0.9989], ["Si", 0.1678, 0.3353, 0.0004], ["Si", 0.3322, 0.6652, 0.0007], ["Si", 0.3343, 0.168, 0.0003], ["Si", 0.4976, 0.5035, 0.0], ["Si", 0.6694, 0.8395, 0.0006], ["Si", 0.4986, 0.0021, 0.9995], ["Si", 0.6691, 0.3371, 0.9996], ["Si", 0.8298, 0.6672, 0.9997], ["Si", 0.8329, 0.1678, 0.9993], ["C", 0.166, 0.6685, 0.0142], ["C", 0.3338, 0.0024, 0.0151], ["C", 0.1673, 0.1679, 0.0141], ["C", 0.3329, 0.5008, 0.0156], ["C", 0.4995, 0.8352, 0.0137], ["C", 0.5012, 0.3368, 0.0134], ["C", 0.6657, 0.6696, 0.0143], ["C", 0.8347, 0.0033, 0.0151], ["C", 0.6663, 0.1688, 0.0136], ["C", 0.8326, 0.5028, 0.015], ["C", 0.0007, 0.8346, 0.0124], ["C", 0.9998, 0.336, 0.0137], ["Si", 0.1663, 0.667, 0.0581], ["Si", 0.3332, 0.0002, 0.0583], ["Si", 0.1666, 0.1665, 0.0579], ["Si", 0.3333, 0.5, 0.0585], ["Si", 0.4999, 0.8337, 0.0578], ["Si", 0.5003, 0.3339, 0.0578], ["Si", 0.6664, 0.6671, 0.0581], ["Si", 0.8337, 0.0006, 0.0582], ["Si", 0.6664, 0.1669, 0.0577], ["Si", 0.8331, 0.5004, 0.0583], ["Si", 0.0002, 0.8334, 0.0573], ["Si", 0.9999, 0.3337, 0.0578], ["C", 0.1667, 0.5, 0.0726], ["C", 0.3333, 0.8333, 0.0726], ["C", 0.1667, 1.0, 0.0726], ["C", 0.3333, 0.3333, 0.0726], ["C", 0.5, 0.6667, 0.0726], ["C", 0.5, 0.1667, 0.0726], ["C", 0.6667, 0.5, 0.0726], ["C", 0.8333, 0.8333, 0.0726], ["C", 0.6667, 1.0, 0.0726], ["C", 0.8333, 0.3333, 0.0726], ["C", 0.0, 0.6667, 0.0726], ["C", 0.0, 0.1667, 0.0726], ["Si", 0.1667, 0.5, 0.1164], ["Si", 0.3333, 0.8333, 0.1164], ["Si", 0.1667, 1.0, 0.1164], ["Si", 0.3333, 0.3333, 0.1164], ["Si", 0.5, 0.6667, 0.1164], ["Si", 0.5, 0.1667, 0.1164], ["Si", 0.6667, 0.5, 0.1164], ["Si", 0.8333, 0.8333, 0.1164], ["Si", 0.6667, 1.0, 0.1164], ["Si", 0.8333, 0.3333, 0.1164], ["Si", 0.0, 0.6667, 0.1164], ["Si", 0.0, 0.1667, 0.1164], ["C", 0.1667, 0.6667, 0.1309], ["C", 0.3333, 0.0, 0.1309], ["C", 0.1667, 0.1667, 0.1309], ["C", 0.3333, 0.5, 0.1309], ["C", 0.5, 0.8333, 0.1309], ["C", 0.5, 0.3333, 0.1309], ["C", 0.6667, 0.6667, 0.1309], ["C", 0.8333, 0.0, 0.1309], ["C", 0.6667, 0.1667, 0.1309], ["C", 0.8333, 0.5, 0.1309], ["C", 0.0, 0.8333, 0.1309], ["C", 0.0, 0.3333, 0.1309], ["Si", 0.1667, 0.6667, 0.1745], ["Si", 0.3333, 0.0, 0.1745], ["Si", 0.1667, 0.1667, 0.1745], ["Si", 0.3333, 0.5, 0.1745], ["Si", 0.5, 0.8333, 0.1745], ["Si", 0.5, 0.3333, 0.1745], ["Si", 0.6667, 0.6667, 0.1745], ["Si", 0.8333, 0.0, 0.1745], ["Si", 0.6667, 0.1667, 0.1745], ["Si", 0.8333, 0.5, 0.1745], ["Si", 0.0, 0.8333, 0.1745], ["Si", 0.0, 0.3333, 0.1745], ["C", 1.0, 0.5, 0.1889], ["C", 0.1667, 0.8333, 0.1889], ["C", 0.0, 0.0, 0.1889], ["C", 0.1667, 0.3333, 0.1889], ["C", 0.3333, 0.6667, 0.1889], ["C", 0.3333, 0.1667, 0.1889], ["C", 0.5, 0.5, 0.1889], ["C", 0.6667, 0.8333, 0.1889], ["C", 0.5, 1.0, 0.1889], ["C", 0.6667, 0.3333, 0.1889], ["C", 0.8333, 0.6667, 0.1889], ["C", 0.8333, 0.1667, 0.1889], ["Si", 1.0, 0.5, 0.2327], ["Si", 0.1667, 0.8333, 0.2327], ["Si", 0.0, 0.0, 0.2327], ["Si", 0.1667, 0.3333, 0.2327], ["Si", 0.3333, 0.6667, 0.2327], ["Si", 0.3333, 0.1667, 0.2327], ["Si", 0.5, 0.5, 0.2327], ["Si", 0.6667, 0.8333, 0.2327], ["Si", 0.5, 1.0, 0.2327], ["Si", 0.6667, 0.3333, 0.2327], ["Si", 0.8333, 0.6667, 0.2327], ["Si", 0.8333, 0.1667, 0.2327], ["C", 0.1667, 0.6667, 0.2473], ["C", 0.3333, 0.0, 0.2473], ["C", 0.1667, 0.1667, 0.2473], ["C", 0.3333, 0.5, 0.2473], ["C", 0.5, 0.8333, 0.2473], ["C", 0.5, 0.3333, 0.2473], ["C", 0.6667, 0.6667, 0.2473], ["C", 0.8333, 0.0, 0.2473], ["C", 0.6667, 0.1667, 0.2473], ["C", 0.8333, 0.5, 0.2473], ["C", 0.0, 0.8333, 0.2473], ["C", 0.0, 0.3333, 0.2473], ["H", 0.1667, 0.6667, 0.272], ["H", 0.3333, 0.0, 0.272], ["H", 0.1667, 0.1667, 0.272], ["H", 0.3333, 0.5, 0.272], ["H", 0.5, 0.8333, 0.272], ["H", 0.5, 0.3333, 0.272], ["H", 0.6667, 0.6667, 0.272], ["H", 0.8333, 0.0, 0.272], ["H", 0.6667, 0.1667, 0.272], ["H", 0.8333, 0.5, 0.272], ["H", 0.0, 0.8333, 0.272], ["H", 0.0, 0.3333, 0.272], ["O", 0.993, 0.0087, 0.9616], ["O", 0.2178, 0.0166, 0.9036], ["Hf", 0.5138, 0.4645, 0.8203], ["O", 0.8924, 0.8642, 0.7227], ["O", 0.1932, 0.0195, 0.7215], ["O", 0.7582, 0.1081, 0.8969], ["Ti", 0.2409, 0.046, 0.8177], ["O", 0.5118, 0.1486, 0.9082], ["Ti", 0.819, 0.499, 0.936], ["O", 0.1346, 0.0488, 0.787], ["O", 0.434, 0.3471, 0.7271], ["O", 0.9544, 0.6814, 0.8539], ["O", 0.5626, 0.6157, 0.7855], ["Ti", 0.9882, 0.8119, 0.6936], ["O", 0.6958, 0.6427, 0.8442], ["O", 0.6047, 0.6123, 0.7285], ["O", 0.4811, 0.9761, 0.6718], ["O", 0.1936, 0.5104, 0.911], ["O", 0.5781, 0.1188, 0.8455], ["O", 0.8424, 0.2764, 0.8484], ["O", 0.3176, 0.6477, 0.963], ["O", 0.0207, 0.4673, 0.7307], ["O", 0.6906, 0.3579, 0.9615], ["Ti", 0.6445, 0.8035, 0.7672], ["Hf", 0.4713, 0.9387, 0.8224], ["O", 0.8914, 0.4732, 0.8055], ["O", 0.0261, 0.141, 0.7259], ["O", 0.7018, 0.5537, 0.9082], ["O", 0.2807, 0.7891, 0.8989], ["O", 0.3277, 0.8419, 0.718], ["Ti", 0.3703, 0.0446, 0.9367], ["O", 0.6823, 0.1806, 0.7844], ["O", 0.2245, 0.3849, 0.735], ["Hf", 0.2006, 0.1781, 0.8789], ["O", 0.3919, 0.6603, 0.7386], ["O", 0.4857, 0.0042, 0.9617], ["O", 0.6602, 0.9072, 0.7294], ["O", 0.9871, 0.9901, 0.671], ["O", 0.163, 0.8536, 0.6707], ["Hf", 0.225, 0.2277, 0.7058], ["O", 0.9745, 0.4781, 0.6716], ["O", 0.0023, 0.6729, 0.913], ["O", 0.3221, 0.3344, 0.9071], ["O", 0.4694, 0.6311, 0.9094], ["Ti", 0.0193, 0.3004, 0.746], ["O", 0.8244, 0.8777, 0.7837], ["Ti", 0.7754, 0.5434, 0.8708], ["Ti", 0.4166, 0.4982, 0.7508], ["Ti", 0.9035, 0.1518, 0.8626], ["O", 0.667, 0.8525, 0.6714], ["O", 0.0983, 0.256, 0.8481], ["O", 0.5536, 0.8722, 0.7894], ["O", 0.8367, 0.6678, 0.6713], ["O", 0.1819, 0.3428, 0.9629], ["O", 0.5805, 0.3514, 0.7912], ["Hf", 0.4811, 0.8009, 0.7], ["O", 0.8068, 0.6509, 0.9614], ["O", 0.176, 0.3138, 0.671], ["O", 0.4899, 0.5159, 0.9619], ["O", 0.3724, 0.5005, 0.8454], ["Hf", 0.0788, 0.6612, 0.8122], ["O", 0.3343, 0.215, 0.8395], ["O", 0.3335, 0.3961, 0.7899], ["O", 0.8326, 0.1621, 0.9621], ["O", 0.0107, 0.1345, 0.8985], ["O", 0.1628, 0.5694, 0.8443], ["Hf", 0.1296, 0.8286, 0.8807], ["O", 0.4924, 0.1293, 0.7264], ["Hf", 0.3411, 0.6359, 0.8739], ["O", 0.649, 0.3864, 0.8486], ["O", 0.8322, 0.2074, 0.7253], ["Hf", 0.1681, 0.6601, 0.9356], ["Hf", 0.1844, 0.6648, 0.7431], ["O", 0.7447, 0.4338, 0.7248], ["Ti", 0.3151, 0.4589, 0.934], ["O", 0.6766, 0.3369, 0.6721], ["Hf", 0.0213, 0.873, 0.7596], ["Ti", 0.5375, 0.1934, 0.7671], ["Ti", 0.6685, 0.2035, 0.8837], ["Hf", 0.8667, 0.8326, 0.8292], ["O", 0.7892, 0.8518, 0.9073], ["O", 0.9473, 0.7483, 0.7984], ["O", 0.0178, 0.2814, 0.7864], ["Ti", 0.6103, 0.4732, 0.7054], ["O", 0.3338, 0.1578, 0.672], ["O", 0.8333, 0.1624, 0.6701], ["O", 0.5159, 0.4921, 0.6709], ["O", 0.0776, 0.9659, 0.8502], ["O", 0.3464, 0.6584, 0.6705], ["Hf", 0.1809, 0.4164, 0.815], ["Ti", 0.3472, 0.0132, 0.7011], ["O", 0.343, 0.1608, 0.9622], ["O", 0.1825, 0.5748, 0.7857], ["Ti", 0.7379, 0.3125, 0.8171], ["O", 0.1698, 0.7972, 0.7742], ["O", 0.2466, 0.8673, 0.836], ["Ti", 0.8375, 0.3614, 0.7012], ["O", 0.8248, 0.9901, 0.8414], ["O", 0.0291, 0.7272, 0.7256], ["O", 0.9867, 0.5159, 0.9619], ["O", 0.3967, 0.0568, 0.7929], ["Hf", 0.8382, 0.0235, 0.7023], ["O", 0.1984, 0.8441, 0.961], ["Hf", 0.862, 0.0331, 0.9325], ["O", 0.4763, 0.8137, 0.8536], ["O", 0.6824, 0.849, 0.9625], ["O", 0.8014, 0.3999, 0.8984], ["Hf", 0.6536, 0.6891, 0.9318]]}, "definitions": "The barrier for holes is the channel's valence edge less the insulator's, and that for electrons is the insulator's conduction edge less the channel's. By our own rule, the glass's valence edge passes over one filled level for every 20 anions, which in oxides usually puts it 0.2 to 0.7 eV under the highest, and with nitrogen can put it further. Its conduction edge passes over up to as many empty levels that are spread over fewer than ten atoms.", "run_times": ["r²SCAN and HSE06 on the channel's crystal (8 atoms): 8 s on 16 vCPUs (Intel Xeon).", "melt, quench and vibrations of the glass with PET-MAD, 6 runs (102 atoms): 2,140 to 2,190 s each on 4 vCPUs (AMD EPYC).", "r²SCAN relaxation of the glass in the DFT code, 6 runs (102 atoms): 198 to 529 s each on 16 vCPUs (AMD EPYC, Intel Xeon).", "levels of the glass in the DFT code, once with HSE06 and twice with dielectric-dependent PBE0, 6 runs (102 atoms): 435 to 1,007 s each on 16 vCPUs (AMD EPYC, Intel Xeon).", "melt and quench of the insulator on the channel with PET-MAD, 10 runs (276 atoms): 799 to 1,924 s each on 16 vCPUs (AMD EPYC, Intel Xeon).", "r²SCAN relaxation of the stack in the DFT code, 10 runs (372 atoms): 193 to 363 s each on 16 vCPUs (AMD EPYC, Intel Xeon)."]}